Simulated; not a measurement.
{"reaction": "Zr(NH2)2(NMe2)2 → Zr(NH2)(NMe2)2 + NH2", "what": "Loss of NH2 from diamidobis(dimethylamido)zirconium as a radical, in the gas", "ligands": {"NH2": "amido", "NMe2": "dimethylamido"}, "about": "Each species is calculated as one uncharged molecule in vacuum, in its lowest form found, whatever its form in a real solid, liquid or vapour. Molecules are chosen to fill series, and some have never been made.", "series": ["Loss of NH2 from M(NH2)2(NMe2)2 as a radical, in the gas", "Loss of X from Zr(NMe2)2X2 as a radical, in the gas", "Loss of NH2 from Zr(NH2)2Z2 as a radical, in the gas", "Loss of NH2 from Zr(NH2)ₙ(NMe2)₄₋ₙ as a radical, in the gas"], "method": {"program": "The DFT code, in Gaussian basis sets, with all electrons and scalar relativity (X2C).", "structures": "Shapes, conformers and spins were searched with the learned potential OrbMol-v2. The lowest few of each spin were then relaxed in PBE0-D3(BJ), which also gave the harmonic vibrations. That used x2c-TZVPPall on C and H, and the energies' basis on other atoms.", "energies": "Single points on those structures, each with a search for lower electronic states, in x2c-TZVPPall (quadruple zeta from K on) with added diffuse functions, and with no counterpoise correction. Open shells are unrestricted, and so is a singlet where that lowers it. Each species has the spin that is lowest in ωB97M-V, which is the main method. ωB97M(2) is a double hybrid. Its second-order term can fail badly for a partly filled d shell, above all in the first row.", "CCSD(T)": "On restricted Hartree–Fock orbitals, in x2c-TZVPPall, plus MP2's change on going to x2c-QZVPPall with added diffuse functions. Hf to Hg instead have cc-pwCVTZ-PP and cc-pwCVQZ-PP, with core potentials. The valence is correlated, with any shells just under it, and the rest is frozen. It isn't extrapolated to a complete basis.", "thermal_terms": "An ideal gas at 1 bar, of rigid rotors with PBE0-D3(BJ)'s unscaled harmonic vibrations. The entropy of modes under about 100 cm⁻¹ is damped by Grimme's formula. Only one conformer counts, so entropies and free energies of floppy molecules are rough. All the methods share these terms, and the spin–orbit shift.", "charges_and_bond_orders": "Intrinsic charges and spin populations come from the DFT code's own form of intrinsic atomic orbitals, and bond orders are Wiberg–Mayer indices in similar orbitals.", "spin_orbit_coupling": "Its shift is that of self-consistent two-component PBE0, in a triple-zeta basis with spin–orbit core potentials on heavy atoms. A light degenerate radical has its first-order lowering instead, and a free F, Cl or Br atom has its hydride's shift plus that lowering (an atom's from the DFT code's built-in PBE atom)."}, "check_against_measurements": "This reaction counts as unchecked, as the check had too few cases like it. On 30 measured transition metals' bond enthalpies (nearly all to F, Cl or methyl, and none of them to Zr or Hf), ωB97M-V is off by a mean of 18 kJ/mol (4.8%), and passes the marks that were set beforehand.", "check_of_the_search": "Of 139 random reactions that were searched again, with 2.5 times the effort and other random starts, 0 of 263 species and 2 of 32 saddles came out over 4 kJ/mol lower. The largest fall in a barrier was 41 kJ/mol (13%). The reaction enthalpies moved by a mean of 0.1 kJ/mol (0.04%). That leaves out 1 whose repeat hadn't ended.", "products_less_reactants": {"enthalpy_at_298_K_kJ_per_mol": {"ωB97M-V": 417.8, "PBE0-D3(BJ)": 398.6, "r²SCAN-D4": 390.9, "ωB97M(2)": 415.4, "CCSD(T)": 410.1}, "agreement": "The 5 values agree on its sign. They span 27 kJ/mol, or 6% of ωB97M-V's.", "its_parts_kJ_per_mol": {"ωB97M-V electronic energy": 428.3, "spin–orbit shift": 0.0, "PBE0-D3(BJ) zero-point energy": -14.0, "heating to 298 K": 3.5}, "PBE0-D3(BJ)_entropy_at_298_K_J_per_mol_K": 149, "ωB97M-V_Gibbs_energy_at_1_bar_kJ_per_mol": {"298 K": 373, "500 K": 343, "700 K": 314}, "D3(BJ)_dispersion's_part_of_PBE0's_value_kJ_per_mol": 9.3}, "the_broken_bond_in_PBE0-D3(BJ)": {"ligand": "NH2", "distances_Å": {"Zr–N": 2.062}, "bond_order": 0.97, "relaxed_force_constant_N_per_m": 271, "ligand's_intrinsic_charge_e": -0.4, "ligand's_Bader_charge_e": -0.64, "electronic_energy_to_part_the_unrelaxed_fragments_kJ_per_mol": 439, "their_relaxation_afterwards_kJ_per_mol": {"the rest": -29, "the ligand": -2}}, "ceilings_on_the_rate": {"method": "A rough ceiling, as no path was searched: the equilibrium constant, times the rate at which the two products would rejoin if every collision of hard spheres 5 Å across did so, and at most kT/h. A barrier to rejoining, a change of spin or the need to line up makes the real rate lower, perhaps by powers of ten. It's the forward rate alone, in the high-pressure limit, so a small molecule at a reactor's pressure can be far slower, and a surface far faster. The rates aren't checked against measurements, and an error of 10 kJ/mol changes one 8-fold at 300 °C. The methods share their entropies, whose error can be tenfold too, and isn't in the spread.", "200 °C": {"log10_of_the_rate_per_s": {"ωB97M-V": -28.3, "PBE0-D3(BJ)": -26.2, "r²SCAN-D4": -25.4, "ωB97M(2)": -28.1, "CCSD(T)": -27.5}, "spread_across_methods_in_powers_of_ten": 3.0, "in_ωB97M-V": {"set_by": "the products' parting", "ΔH_kJ_per_mol": 416, "log10_of_the_prefactor_of_exp(−ΔH/RT)_per_s": 17.6}}, "300 °C": {"log10_of_the_rate_per_s": {"ωB97M-V": -20.4, "PBE0-D3(BJ)": -18.6, "r²SCAN-D4": -17.9, "ωB97M(2)": -20.1, "CCSD(T)": -19.7}, "spread_across_methods_in_powers_of_ten": 2.4, "in_ωB97M-V": {"set_by": "the products' parting", "ΔH_kJ_per_mol": 415, "log10_of_the_prefactor_of_exp(−ΔH/RT)_per_s": 17.5}}, "400 °C": {"log10_of_the_rate_per_s": {"ωB97M-V": -14.8, "PBE0-D3(BJ)": -13.3, "r²SCAN-D4": -12.7, "ωB97M(2)": -14.6, "CCSD(T)": -14.2}, "spread_across_methods_in_powers_of_ten": 2.1, "in_ωB97M-V": {"set_by": "the products' parting", "ΔH_kJ_per_mol": 414, "log10_of_the_prefactor_of_exp(−ΔH/RT)_per_s": 17.3}}}, "species": [{"species": "Zr(NH2)2(NMe2)2", "name": "diamidobis(dimethylamido)zirconium", "formula": "C4H16N4Zr", "spin": "singlet", "starts_relaxed": {"by the learned potential": 32, "by DFT, until clearly higher": 2}, "in_PBE0-D3(BJ)": {"bonds_to_the_centre": [{"ligand": "NH2", "count": 2, "distances_Å": {"Zr–N": 2.055}, "bond_order": 1.01, "relaxed_force_constant_N_per_m": 280, "ligand's_intrinsic_charge_e": -0.38}, {"ligand": "NMe2", "count": 1, "distances_Å": {"Zr–N": 2.043}, "bond_order": 0.95, "relaxed_force_constant_N_per_m": 273, "ligand's_intrinsic_charge_e": -0.34}, {"ligand": "NMe2", "count": 1, "distances_Å": {"Zr–N": 2.033}, "bond_order": 0.99, "relaxed_force_constant_N_per_m": 290, "ligand's_intrinsic_charge_e": -0.31}], "angles_degrees": {"N–Zr–N": [107, 109, 110, 112]}, "centre's_charge_e": {"intrinsic": 1.44, "Bader": 2.43}, "dipole_moment_D": 0.37, "highest_filled_level_eV": -5.96, "orbital_gap_eV": 5.59, "zero_point_energy_kJ_per_mol": 554.2, "entropy_at_298_K_J_per_mol_K": 523, "strongest_harmonic_infrared_bands_[cm⁻¹,km/mol]": [[425, 130], [605, 314], [981, 194], [2964, 338], [3001, 190]], "atoms_Å": "Zr 0.000 0.000 0.000; N -0.292 -0.290 -2.014; H -1.188 -0.291 -2.482; H 0.405 -0.613 -2.670; N -1.706 -0.523 1.034; H -2.358 0.128 1.447; H -2.012 -1.457 1.272; C 1.395 -2.565 0.484; N 1.603 -1.140 0.552; C 2.899 -0.789 1.064; H 0.407 -2.798 0.067; H 1.450 -3.042 1.473; H 2.134 -3.057 -0.164; H 3.060 -1.182 2.079; H 3.015 0.296 1.103; H 3.706 -1.188 0.432; C 0.500 3.129 -0.477; N 0.400 1.962 0.355; C 0.623 2.243 1.753; H 0.322 2.866 -1.520; H 1.494 3.593 -0.408; H -0.234 3.897 -0.190; H -0.104 2.965 2.152; H 0.529 1.330 2.357; H 1.629 2.647 1.938"}}, {"species": "Zr(NH2)(NMe2)2", "name": "amidobis(dimethylamido)zirconium", "formula": "C4H14N3Zr", "spin": "doublet", "⟨S²⟩_in_ωB97M-V": 0.752, "starts_relaxed": {"by the learned potential": 32, "by DFT, until clearly higher": 1}, "in_PBE0-D3(BJ)": {"bonds_to_the_centre": [{"ligand": "NH2", "count": 1, "distances_Å": {"Zr–N": 2.046}, "bond_order": 1.07, "relaxed_force_constant_N_per_m": 286, "ligand's_intrinsic_charge_e": -0.37}, {"ligand": "NMe2", "count": 2, "distances_Å": {"Zr–N": 2.029}, "bond_order": 1.03, "relaxed_force_constant_N_per_m": 295, "ligand's_intrinsic_charge_e": -0.31}], "angles_degrees": {"N–Zr–N": [119, 123]}, "centre's_charge_e": {"intrinsic": 0.99, "Bader": 1.84}, "centre's_intrinsic_spin_population": 1.07, "dipole_moment_D": 0.16, "highest_filled_level_eV": -3.88, "orbital_gap_eV": 3.0, "zero_point_energy_kJ_per_mol": 489.7, "entropy_at_298_K_J_per_mol_K": 477, "strongest_harmonic_infrared_bands_[cm⁻¹,km/mol]": [[611, 122], [982, 221], [1291, 101], [2973, 447], [3012, 147]], "atoms_Å": "Zr 0.000 0.000 0.000; N 0.008 0.519 1.979; H 0.414 1.355 2.377; H -0.393 -0.013 2.739; C 1.476 2.464 -0.844; N 0.877 1.249 -1.337; C 1.005 1.112 -2.763; H 1.365 2.544 0.244; H 2.553 2.508 -1.061; H 1.010 3.358 -1.282; H 0.541 0.186 -3.111; H 2.058 1.089 -3.077; H 0.521 1.942 -3.297; C -1.017 -2.328 -1.852; N -0.882 -1.745 -0.545; C -1.476 -2.559 0.486; H -0.556 -1.694 -2.614; H -2.072 -2.462 -2.131; H -0.533 -3.313 -1.910; H -2.552 -2.709 0.321; H -1.364 -2.090 1.470; H -1.006 -3.551 0.546"}}, {"species": "NH2", "name": "aminyl radical", "formula": "H2N", "smiles": "[NH2]", "spin": "doublet", "⟨S²⟩_in_ωB97M-V": 0.753}], "run_times": ["search over shapes, conformers and spins, with the learned potential OrbMol-v2, 3 runs (3 to 25 atoms): 13 to 241 s each on 4 vCPUs (AMD EPYC).", "PBE0-D3(BJ) relaxations and vibrations, in the DFT code, 2 runs (22 to 25 atoms): 520 to 545 s each on 8 vCPUs (AMD EPYC).", "single points in four functionals, with PBE0's charges and bond orders, in the DFT code, 2 runs (22 to 25 atoms): 230 to 509 s each on 8 vCPUs (AMD EPYC).", "PBE0-D3(BJ) relaxations and vibrations, in the DFT code (3 atoms): 11 s on 4 vCPUs (AMD EPYC).", "single points in four functionals, with PBE0's charges and bond orders, in the DFT code (3 atoms): 13 s on 4 vCPUs (AMD EPYC).", "PBE0 single points without and with spin–orbit coupling, in the DFT code, 2 runs (22 to 25 atoms): 19 to 389 s each on 8 vCPUs (AMD EPYC, Intel Xeon).", "CCSD(T) in a triple-zeta basis, and MP2 in a quadruple-zeta one, in the DFT code, 2 runs (22 to 25 atoms): 32 to 80 s each on one H200.", "PBE0 single points without and with spin–orbit coupling, in the DFT code (3 atoms): 6 s on 4 vCPUs (AMD EPYC).", "CCSD(T) in a triple-zeta basis, and MP2 in a quadruple-zeta one, in the DFT code (3 atoms): 6 s on 4 vCPUs (AMD EPYC).", "PBE0-D3(BJ) single points of the two unrelaxed fragments, in the DFT code (22 atoms): 23 s on 8 vCPUs (AMD EPYC)."]}